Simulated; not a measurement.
{"formula": "Ca2MgRh4Ga3", "space_group": "P-4m2", "property": "optical response and colour of a metal", "method": {"name": "r²SCAN", "program": "dft", "known_error": "In our tests on 21 metals, its reflectance near 633 nm missed the measured one by 4 percentage points in the median, but by 19 to 28 in copper, TiN and AuAl₂, and in an earlier test by 38 in VN."}, "notes": ["The spectrum is that of independent particles, without local fields or spin–orbit coupling. The free electrons' damping isn't calculated, but taken as 0.1 eV. The transitions between bands are smeared by 0.1 eV, and their lifetimes, which would smooth peaks and dips, are left out.", "A reflectance is a flat surface's at normal incidence, and the colour is that of its mirror reflection in daylight. They and ε are means over polarisations. The film is free-standing and has that mean ε, and the sunlight is AM1.5G. The sphere is far smaller than the wavelength, and a value for a range is a mean over photon energy.", "The lowest plasmon is taken as the first energy at which ε₁ rises through zero with an ε₂ under 2, or under 5 if that zero is sharp. The strongest peak of energy loss can lie far higher. Over 8 eV ε₁ often grazes zero, so the plasmon can be many eV wide, and another zero could have counted. Its energy hasn't been tested against measurement."], "values": {"unscreened_plasma_energy_of_free_electrons_eV": 3.38, "least_unscreened_plasma_energy_over_polarisations_eV": 2.72, "polarisation_of_plasmon_and_onset": "across c", "lowest_plasmon_eV": 12.71, "interband_onset_eV": null, "reflectance_percent": {"450 nm": 54, "550 nm": 59, "633 nm": 61, "650 nm": 61}, "permittivity_at_633_nm": {"ε1": -6.8, "ε2": 19}, "interband_ε2": {"0.5 eV": 86, "0.75 eV": 60, "1 eV": 37, "1.25 eV": 28, "1.5 eV": 24, "2 eV": 18, "3 eV": 10, "5 eV": 3.7}, "plasmonic_quality_−ε1/ε2_at_633_nm": 0.37, "colour_CIELAB": {"L*": 81, "a*": 1, "b*": 4, "C*": 4}, "sunlight_absorbed_by_an_opaque_piece_percent": 37, "daylight_through_a_10_nm_film_percent": 28, "width_of_hyperbolic_range_eV": 0.0, "absorption_of_a_small_sphere_in_water_um2_per_um3": {"400 to 700 nm": 20, "700 to 1350 nm": 5.3}, "mean_interband_ε2_from_800_to_2500_nm": 44}, "structure": {"cell": {"a": 4.26, "c": 10.098}, "sites": [["Ca", "2g", 0, 0.5, 0.265], ["Mg", "1a", 0, 0, 0], ["Rh", "1c", 0.5, 0.5, 0.5], ["Rh", "1d", 0, 0, 0.5], ["Rh", "2g", 0, 0.5, 0.8648], ["Ga", "1b", 0.5, 0.5, 0], ["Ga", "2g", 0, 0.5, 0.6218]], "relaxed_in": "r²SCAN", "starting_structure": "a calculated one from the Alexandria database"}, "ground_state": {"method": "r²SCAN", "program": "dft", "energy_above_hull_meV_per_atom": 60, "magnetic_order": "none"}, "notes_on_the_results": {"notes": ["The free electrons' plasma energy is 3.38 eV (3.7 across c and 2.7 along c). The plasmon is given for light polarised across c, where the crystal conducts best. That polarisation's ε₁ first rises through zero at 5.59 eV, but with an ε₂ of 3.0 that is too damped to count as a plasmon. With such a loss a zero counts only if its width is under a fifth of its energy, and this one's width is 4.31 eV. The lowest zero that is sharp, or has little loss, is the plasmon at 12.71 eV.", "For light polarised across c, the ε₂ of the transitions between bands is already over 1 at 0.3 eV, the lowest energy that is looked at, so no onset is given. A clear window, in which it stays under 1 just above the plasmon, is looked for only where the plasmon lies under 5 eV.", "At 633 nm, depending on the polarisation, it reflects 59% across c and 65% along c, a contrast of 6 points.", "Between 0.5 and 5 eV, a small sphere of it in water absorbs with its most prominent peak at 4.88 eV, where its cross-section for each volume is 107 μm² per μm³ and ε is −1.6 + 3.5i. The sphere's plasmon needs ε₁ near −3.5 and a small ε₂.", "From 5.60 eV to 7.57 eV, ε₁ is negative for one polarisation and positive for another, and that is the widest of several such stretches. But to count as hyperbolic it has to be larger in size than ε₂ in both, and no such range is 0.05 eV wide. Within that stretch it comes nearest at 6.06 eV, where ε is 0.72 + 3.1i across c and −0.77 + 3.2i along c."]}, "run_times": {"this_property": ["r²SCAN single point with independent-particle optics (10 atoms, 294 k-points, 147-point k-mesh for the optics, 154 bands, k·p interpolation between the k-points): 85 s on 4 vCPUs (AMD EPYC)."]}}